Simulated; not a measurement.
{"material": "amorphous SiO₂/largely crystalline HfO₂ with an oxide layer of 50% Gd and 50% Tm", "family": "dipole layers between amorphous silica and largely crystalline hafnia", "design": {"dopant": "Tm", "codopant": "Gd", "share": 50}, "added_cations_1e14_per_cm2": {"Gd": 3.63, "Tm": 3.63}, "method": "Learned potentials made this structure. NEP89 quenched the two films, and PET-MAD relaxed them, and then, with every mass set to 25 u, melted the middle of the stack at 5000 K, held it at 3200 K for 4.5 ps, cooled it to 1400 K in 9 ps and then to 100 K, and relaxed it. r²SCAN in VASP at 420 eV (PAW, Γ point, dipole correction) then relaxed it for up to 12 steps, towards 0.12 eV/Å. Atoms tagged 0 stayed where the potentials put them, and those tagged 2 moved as one body. A threshold shift is the vacuum step of a blank, which is the same stack with a layer of HfO₂, less this stack's. The learned potential is poor for open 4f shells, so it melted Y in place of Gd, and only the DFT relaxation tells the two apart. There Gd is trivalent, with its 4f electrons held in the core, so their levels are left out of the gap. The learned potential is poor for open 4f shells, so it melted Lu in place of Tm, and only the DFT relaxation tells the two apart. There Tm is trivalent, with its 4f electrons held in the core, so their levels are left out of the gap. Our DFT code has no PAW file of Eu, Gd or Yb with 4f in the core, so VASP calculated these cells. The undoped ones are our DFT code's.", "check_against_measurements": "This method missed its check: for six elements, differences between mean shifts were 0.32 V off, where 0.25 was allowed and predicting no change gives 0.44. That supports a large change's direction, and not its size. The other quantities are unchecked. Measured with Gd alone, in other stacks: about −0.35 V from a cap of unknown dose, though +0.11 V without the gate's silicon overlayer (Caraveo-Frescas et al., Applied Physics Letters, 2012). No measured shift was compared for Tm.", "limits": "There is no silicon channel, gate metal or fixed charge, and the layer was put at the interface by hand. The potentials have no explicit long-range electrostatics. PET-MAD's energies favour large dipoles more than r²SCAN's do, so it probably exaggerates differences between layers. The slab's free faces can set its gap. The melt's height is fixed by an assumed volume for each oxide, which the added thickness mostly repeats.", "note": "This is one small glass. Its step scatters from glass to glass by 0.6 to 1.2 V, depending on the layer, so only the mean of many is a prediction. A state's shares are of its weight inside VASP's PAW spheres, and another division would give other shares.", "caution": "Some of these results are doubtful; see the notes after them.", "zero_of_the_shifts": "The blank only adds HfO₂ to HfO₂, which should shift nothing, yet its vacuum step lies 0.26 ± 0.05 V from that of the stack with no layer, for an unknown cause. So the zero of these shifts is unsure by about that much, and those from the blank were mostly more negative than the measured ones.", "threshold_shift_of_all_cells_V": {"mean": -0.281, "standard_error": 0.082, "cells": 128, "mean_from_the_stack_with_no_layer": -0.016}, "r2SCAN": {"vacuum_step_hafnia_less_silica_eV": -0.783, "slab_gap_eV": 4.346, "highest_filled_state_shares": {"O": 0.95, "Si": 0.0, "Hf": 0.05, "Tm": 0.0, "Gd": 0.0}, "lowest_empty_state_shares": {"O": 0.3, "Si": 0.05, "Hf": 0.19, "Tm": 0.14, "Gd": 0.33}, "threshold_shift_V": -1.216, "largest_force_left_eV_per_angstrom": 0.199, "dopants": {"Gd": {"effective_coordination_number": 4.12, "oxygen_bond_angstrom": 2.221, "share_of_its_oxygens_on_Si": 0.31, "share_of_its_oxygens_on_Hf": 0.5}, "Tm": {"effective_coordination_number": 4.68, "oxygen_bond_angstrom": 2.163, "share_of_its_oxygens_on_Si": 0.36, "share_of_its_oxygens_on_Hf": 0.5}}, "Si_O_Si_bridges": 44, "oxygens_on_one_Si": 8, "O_O_bonds": 0}, "HSE06_on_that_structure": {"slab_gap_eV": 5.336}, "structure_from_the_learned_potentials": {"cell_angstrom": [10.5, 10.5, 29.0], "elements": "O O O O Si O O Si O O O Si O O Si O O Si O O O O O O O O O O Si O Si O Si O O Si O Si O O O O Si O Si O O Si O O Si Si Si O O Si O O O O O Si Si O Si Si O Si Si Si O O O O O O O O O O O Hf Hf O Hf Hf O O O O O O O O O O O O O Hf O Hf O Hf O O O Hf O O O O Hf O O O O O Hf O Hf O Hf Hf Hf Hf Hf Hf Hf Hf O O O Hf Hf O O Hf O O O Hf O Hf Tm O Tm O O Gd O O Gd Tm O Gd O O O Gd Tm O O O", "tags": "10111101010011110011001101001001100010001001010101010111000000010100100111211111222121211122212122222212121112221111221211211111212212222222111211111111111111111111", "positions_angstrom": [[1.015, 1.687, 9.941], [8.316, 8.392, 5.334], [2.19, 3.89, 10.391], [2.433, 10.31, 12.579], [3.785, 9.721, 13.366], [9.193, 5.4, 12.537], [6.318, 6.711, 5.155], [5.254, 3.305, 13.029], [1.421, 1.264, 5.409], [6.008, 0.704, 10.312], [6.534, 1.057, 5.834], [5.37, 5.598, 5.847], [3.777, 9.911, 9.986], [4.288, 4.955, 9.356], [8.854, 9.356, 11.349], [0.455, 3.007, 12.165], [9.181, 1.003, 5.476], [1.27, 0.757, 8.706], [5.136, 10.483, 12.765], [7.716, 10.329, 12.124], [0.269, 9.429, 5.61], [5.67, 9.144, 5.642], [9.0, 7.88, 11.997], [3.233, 7.483, 8.954], [2.613, 5.385, 7.45], [4.656, 3.731, 11.572], [7.86, 4.992, 8.012], [8.038, 2.604, 7.192], [3.801, 3.651, 10.198], [3.978, 0.631, 5.61], [2.709, 4.539, 6.066], [8.908, 6.126, 9.988], [2.608, 8.781, 9.738], [3.137, 3.019, 6.363], [5.168, 0.045, 7.908], [8.206, 8.943, 8.234], [1.399, 9.665, 9.1], [0.126, 0.5, 5.993], [1.202, 4.577, 5.474], [2.591, 0.856, 7.779], [6.086, 4.464, 13.837], [9.595, 8.329, 7.656], [6.825, 8.054, 5.917], [6.818, 6.49, 11.778], [2.78, 1.459, 6.278], [4.095, 2.17, 9.505], [8.992, 4.563, 5.672], [8.381, 6.396, 11.53], [10.44, 6.802, 5.682], [6.485, 2.143, 12.619], [10.389, 5.257, 6.154], [1.213, 9.295, 12.201], [3.793, 6.082, 8.291], [10.338, 9.999, 11.586], [9.907, 3.765, 9.824], [6.289, 0.66, 11.883], [3.939, 5.173, 5.178], [8.042, 10.459, 7.669], [7.034, 8.044, 7.546], [0.086, 0.824, 7.605], [4.993, 6.322, 7.248], [9.786, 8.22, 6.04], [7.77, 4.099, 6.662], [8.311, 9.136, 9.837], [9.235, 4.966, 8.881], [4.676, 0.621, 9.356], [6.305, 4.276, 6.004], [5.329, 0.082, 6.284], [0.738, 3.15, 10.599], [7.97, 1.132, 6.557], [10.423, 5.112, 7.789], [1.88, 8.248, 11.108], [9.927, 4.871, 18.172], [9.85, 3.399, 20.241], [5.76, 7.005, 23.79], [9.954, 7.002, 20.225], [9.167, 1.308, 14.379], [4.508, 3.541, 20.122], [7.461, 9.144, 19.415], [4.93, 0.046, 20.18], [8.522, 1.753, 22.028], [1.802, 8.75, 23.417], [4.389, 0.002, 22.317], [5.93, 1.217, 15.695], [9.636, 3.503, 22.317], [5.639, 5.333, 19.542], [5.8, 5.248, 21.834], [5.205, 9.276, 17.506], [8.079, 9.456, 16.619], [6.367, 6.881, 18.383], [8.202, 6.999, 23.843], [2.95, 0.001, 23.841], [3.273, 5.252, 22.029], [4.024, 8.148, 13.169], [0.509, 7.003, 23.789], [2.813, 1.994, 16.505], [5.76, 3.501, 23.792], [0.552, 8.749, 21.832], [2.95, 3.501, 23.845], [1.802, 5.251, 23.417], [8.201, 0.0, 23.841], [7.054, 8.75, 23.418], [4.848, 4.654, 17.762], [1.802, 1.749, 23.417], [1.807, 6.858, 19.269], [0.55, 5.252, 21.83], [8.009, 3.652, 16.677], [0.874, 8.603, 19.689], [4.638, 7.009, 20.235], [3.273, 1.752, 22.028], [8.524, 8.75, 22.028], [8.522, 5.252, 22.027], [4.385, 0.495, 16.52], [2.411, 4.613, 16.677], [10.008, 1.57, 18.164], [5.018, 6.529, 15.649], [8.201, 3.502, 23.844], [5.8, 1.743, 21.835], [3.054, 6.358, 15.903], [0.55, 1.742, 21.833], [6.624, 7.922, 16.546], [4.02, 2.86, 13.939], [7.053, 1.749, 23.419], [5.591, 8.721, 19.553], [3.302, 3.309, 18.025], [0.564, 5.378, 19.727], [0.774, 1.534, 19.755], [8.682, 3.157, 18.54], [4.387, 3.502, 22.321], [5.82, 1.892, 19.754], [2.95, 7.001, 23.842], [5.801, 8.749, 21.834], [9.845, 10.45, 20.223], [9.639, 0.002, 22.316], [7.053, 5.251, 23.419], [3.273, 8.751, 22.027], [0.51, 3.503, 23.786], [4.388, 7.003, 22.318], [5.76, 0.002, 23.79], [0.509, 0.001, 23.789], [1.79, 3.327, 19.308], [8.742, 10.244, 18.461], [4.649, 1.772, 18.165], [9.638, 7.002, 22.315], [5.701, 6.959, 13.498], [7.563, 6.226, 15.919], [6.217, 4.587, 16.029], [2.382, 5.618, 14.191], [10.465, 4.233, 14.685], [7.486, 0.112, 14.766], [0.822, 8.488, 13.542], [1.875, 10.409, 19.567], [9.158, 3.127, 13.325], [0.437, 6.31, 13.543], [10.4, 9.033, 17.987], [2.094, 3.353, 14.8], [7.033, 3.826, 19.525], [2.331, 8.03, 16.47], [7.5, 1.392, 18.77], [0.58, 8.9, 15.843], [9.426, 5.294, 16.23], [10.381, 6.974, 15.426], [3.556, 10.156, 14.906], [6.578, 8.532, 14.608]]}, "structure_after_r2SCAN": {"cell_angstrom": [10.5, 10.5, 29.0], "elements": "O O O O Si O O Si O O O Si O O Si O O Si O O O O O O O O O O Si O Si O Si O O Si O Si O O O O Si O Si O O Si O O Si Si Si O O Si O O O O O Si Si O Si Si O Si Si Si O O O O O O O O O O O Hf Hf O Hf Hf O O O O O O O O O O O O O Hf O Hf O Hf O O O Hf O O O O Hf O O O O O Hf O Hf O Hf Hf Hf Hf Hf Hf Hf Hf O O O Hf Hf O O Hf O O O Hf O Hf Tm O Tm O O Gd O O Gd Tm O Gd O O O Gd Tm O O O", "tags": "10111101010011110011001101001001100010001001010101010111000000010100100111211111222121211122212122222212121112221111221211211111212212222222111211111111111111111111", "positions_angstrom": [[1.007, 1.657, 9.957], [8.316, 8.392, 5.334], [2.17, 3.876, 10.348], [2.338, 10.101, 12.531], [3.7, 9.465, 13.26], [9.159, 5.257, 12.496], [6.318, 6.711, 5.155], [5.206, 3.117, 12.987], [1.421, 1.264, 5.409], [5.956, 0.617, 10.298], [6.534, 1.057, 5.834], [5.37, 5.598, 5.847], [3.71, 9.902, 9.959], [4.279, 4.946, 9.358], [8.768, 9.225, 11.353], [0.469, 2.986, 12.161], [9.181, 1.003, 5.476], [1.27, 0.757, 8.706], [5.032, 10.3, 12.719], [7.618, 10.178, 12.104], [0.269, 9.429, 5.61], [5.67, 9.144, 5.642], [8.808, 7.771, 12.026], [3.246, 7.495, 8.895], [2.613, 5.385, 7.45], [4.599, 3.657, 11.571], [7.86, 4.992, 8.012], [8.038, 2.604, 7.192], [3.782, 3.627, 10.175], [3.978, 0.631, 5.61], [2.709, 4.539, 6.066], [8.921, 6.108, 9.995], [2.564, 8.753, 9.685], [3.137, 3.019, 6.363], [5.168, 0.045, 7.908], [8.206, 8.943, 8.234], [1.367, 9.655, 9.057], [0.126, 0.5, 5.993], [1.202, 4.577, 5.474], [2.591, 0.856, 7.779], [6.081, 4.241, 13.775], [9.595, 8.329, 7.656], [6.825, 8.054, 5.917], [6.741, 6.229, 11.704], [2.78, 1.459, 6.278], [4.085, 2.158, 9.474], [8.992, 4.563, 5.672], [8.319, 6.263, 11.534], [10.44, 6.802, 5.682], [6.406, 1.97, 12.578], [10.389, 5.257, 6.154], [1.134, 9.068, 12.145], [3.793, 6.082, 8.291], [10.265, 9.822, 11.588], [9.905, 3.74, 9.802], [6.193, 0.493, 11.867], [3.939, 5.173, 5.178], [8.042, 10.459, 7.669], [7.034, 8.044, 7.546], [0.086, 0.824, 7.605], [4.993, 6.322, 7.248], [9.786, 8.22, 6.04], [7.77, 4.099, 6.662], [8.264, 9.082, 9.828], [9.235, 4.966, 8.881], [4.631, 0.597, 9.34], [6.305, 4.276, 6.004], [5.329, 0.082, 6.284], [0.727, 3.131, 10.589], [7.97, 1.132, 6.557], [10.423, 5.112, 7.789], [1.803, 8.118, 10.979], [9.853, 4.344, 18.085], [9.74, 2.817, 20.076], [5.69, 6.454, 23.619], [9.905, 6.452, 20.07], [9.124, 1.035, 14.233], [4.442, 3.016, 19.966], [7.381, 8.579, 19.2], [4.868, -0.488, 20.028], [8.452, 1.203, 21.857], [1.732, 8.2, 23.246], [4.318, -0.549, 22.146], [5.838, 0.741, 15.604], [9.566, 2.953, 22.146], [5.562, 4.819, 19.395], [5.73, 4.698, 21.663], [5.119, 8.807, 17.408], [8.028, 9.042, 16.476], [6.268, 6.339, 18.223], [8.131, 6.449, 23.672], [2.88, -0.55, 23.67], [3.203, 4.701, 21.858], [3.956, 7.924, 12.925], [0.439, 6.453, 23.618], [2.746, 1.523, 16.404], [5.69, 2.95, 23.621], [0.482, 8.199, 21.66], [2.88, 2.95, 23.673], [1.731, 4.7, 23.245], [8.131, -0.55, 23.67], [6.984, 8.2, 23.247], [4.667, 4.228, 17.622], [1.732, 1.198, 23.246], [1.726, 6.311, 19.086], [0.48, 4.701, 21.659], [7.967, 3.277, 16.518], [0.78, 8.052, 19.533], [4.556, 6.474, 20.08], [3.203, 1.202, 21.857], [8.454, 8.2, 21.856], [8.451, 4.702, 21.856], [4.316, 0.021, 16.442], [2.227, 4.119, 16.68], [9.923, 1.042, 17.991], [4.938, 6.173, 15.594], [8.131, 2.952, 23.673], [5.73, 1.192, 21.664], [3.023, 5.884, 16.058], [0.48, 1.192, 21.662], [6.553, 7.54, 16.432], [4.007, 2.635, 13.918], [6.983, 1.199, 23.248], [5.515, 8.19, 19.421], [3.208, 2.802, 17.938], [0.526, 4.817, 19.589], [0.666, 1.002, 19.6], [8.603, 2.644, 18.348], [4.317, 2.952, 22.15], [5.759, 1.372, 19.604], [2.88, 6.45, 23.671], [5.731, 8.198, 21.663], [9.754, 9.918, 20.069], [9.568, -0.548, 22.144], [6.983, 4.7, 23.248], [3.203, 8.201, 21.856], [0.44, 2.952, 23.615], [4.318, 6.452, 22.147], [5.69, -0.548, 23.619], [0.439, -0.549, 23.618], [1.703, 2.788, 19.222], [8.665, 9.735, 18.326], [4.578, 1.28, 18.047], [9.568, 6.451, 22.144], [5.523, 6.626, 13.395], [7.53, 5.893, 15.818], [6.166, 4.274, 15.966], [2.435, 5.272, 14.276], [10.397, 3.956, 14.61], [7.467, -0.27, 14.658], [0.786, 8.153, 13.423], [1.757, 9.872, 19.395], [9.042, 2.899, 13.265], [0.512, 5.939, 13.495], [10.298, 8.502, 17.858], [1.992, 2.948, 14.74], [6.936, 3.307, 19.3], [2.373, 7.63, 16.468], [7.43, 0.876, 18.628], [0.671, 8.585, 15.753], [9.4, 4.994, 16.183], [10.454, 6.627, 15.369], [3.421, 9.76, 14.824], [6.424, 8.169, 14.532]]}, "notes_on_the_results": {"known_limit": "Where our DFT code holds a lanthanide's 4f shell in the core, it uses pslibrary's PAW files with an added f projector. That projector was set by agreement with VASP, so a repeat in VASP isn't wholly independent. "}, "run_times": ["melt and quench of 2 cells with the learned potential PET-MAD, 64 runs (164 atoms): 3,252 to 5,712 s each on 4 vCPUs (AMD EPYC, Intel Xeon).", "r²SCAN relaxation in VASP, 128 runs (164 atoms): 1,380 to 11,804 s each on 16 vCPUs (AMD EPYC, Intel Xeon).", "HSE06 single point in VASP, 4 runs (164 atoms): 1,364 to 2,276 s each on 16 vCPUs (AMD EPYC)."]}